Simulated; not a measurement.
{"formula": "NiInTiSe3", "space_group": "P2_1/m", "property": "band gap", "method": {"name": "HSE06, without phonons or spin–orbit coupling", "program": "dft", "known_error": "In our tests on 44 magnetic insulators of 3d metals, HSE06 missed the measured gap, mostly an edge of absorption, by 0.7 eV on average, and was usually too wide."}, "notes": ["Whether the gap is direct is judged in the zone of the magnetic cell, which is twice as large as the crystal's primitive cell and folds its bands.", "HSE06 can open a false gap in a magnetic chalcogenide, pnictide or intermetallic compound of V, Cr, Fe, Co or Ni that is really a metal, or make a real gap far too wide: in one of our tests three times the measured one.", "HSE06 with spin–orbit coupling isn't set up here for magnets.", "Spin–orbit coupling, which is left out, may change this gap.", "The remaining notes are on the crystal's structure and ground state.", "Without a U, r²SCAN can turn an insulating sulfide or selenide with moments into a metal, as r²SCAN did GaV₄S₈ in our tests, though most such metals had no gap in HSE06 either."], "caution": "The crystal's structure or ground state is in some doubt; see the notes after the results.", "structure": {"cell": {"a": 8.387, "b": 3.663, "c": 9.202, "beta": 112.21}, "sites": [["Ni", "2e", 0.0857, 0.25, 0.0988], ["In", "2e", 0.2419, 0.25, 0.7425], ["Ti", "2e", 0.7027, 0.25, 0.6728], ["Se", "2e", 0.102, 0.25, 0.3605], ["Se", "2e", 0.5359, 0.25, 0.3613], ["Se", "2e", 0.7775, 0.25, 0.9632]], "relaxed_in": "r²SCAN", "starting_structure": "a calculated one from the Alexandria database"}, "values": {"band_gap_eV": 0.05, "gap_type": "indirect", "least_direct_gap_eV": 0.19, "band_gap_with_spin_orbit_eV": null, "sizes_of_the_largest_moments_within_atomic_spheres_μB": {"Ni": 0.96}}, "ground_state": {"method": "r²SCAN", "program": "dft", "energy_above_hull_meV_per_atom": 78, "band_gap_eV": 0.0, "magnetic_order": "antiferromagnetic", "kind_of_order_is_decided_in_this_method": false}, "notes_on_the_results": {"notes": ["The remaining notes are on the crystal's structure and ground state.", "The magnetic order is undecided, since the lowest states are too close to rank with confidence. DFT often gives a metal weak moments that the real one lacks, so this one's may not be real."]}, "run_times": {"this_property": ["HSE06 single point with band energies, 5 runs (24 atoms, 30 k-points, spin-polarised): from 3.1 min (bands at 9 k-points) to 6.6 min (bands at 11 k-points) on 32 vCPUs (Intel Xeon), summing to 23 min.", "PBEsol+U single point, 2 runs (24 atoms, 6 k-points, spin-polarised): 21 to 28 s each on 4 vCPUs (Intel Xeon).", "PBEsol+U search for the lowest filling of the orbitals (24 atoms, 6 k-points, spin-polarised, light settings): 20 min on 4 vCPUs (Intel Xeon).", "Together these used 14 vCPU-hours."]}}